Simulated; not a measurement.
{"formula": "NaYbMnS3", "space_group": "P2_1/m", "property": "magnetic ground state among collinear orders", "method": {"name": "r²SCAN", "program": "dft", "known_error": "On compounds of Ce, Yb and the actinides in our tests, it told rightly whether a magnet has a net moment or is an antiferromagnet in 29 of 41, and gave moments to 30 of 43 that have no magnetic order. Its competing phases and elements may have used any of our builds. Put on one zero, their energies agreed within 0.13 meV per atom in nine of ten, but about one magnetic run in fifty ended in another state."}, "notes": ["The moments are spins alone, and a site's is that within a sphere whose radius is about 0.4 of its atom's shortest bond.", "The values with spin–orbit coupling rest on a further run, with no atom moved and the spins started along c. All the others leave it out.", "r²SCAN binds trivalent Yb too weakly, by about 0.6 eV for each Yb atom beyond its usual error, and divalent YbCl₂ by 0.4, in our tests against measurement. It also puts Yb's filled 4f levels too high, which narrows the gap of a compound of divalent Yb or closes it.", "Plain r²SCAN's moments in the antiferromagnetic metals that we tested were about right where the measured ones are large, but 1 to 2 μB too high where those are about 2 μB or less. Plain r²SCAN also gives moments, small or large, to many metals that have no magnetic order."], "caution": "Some of these results are doubtful; see the notes after them.", "values": {"magnetic_order": "antiferromagnetic", "kind_of_order_is_decided_in_this_method": true, "net_moment_μB_per_formula_unit": 0.0, "site_moments_μB": {"Yb": [0.52, -0.52], "Mn": [3.92, -3.92]}, "with_spin_orbit": {"sizes_of_spin_moments_μB": {"Yb": 0.42, "Mn": 3.92}}, "without_it_on_the_same_k_points": {"sizes_of_spin_moments_μB": {"Yb": 0.52, "Mn": 3.92}}, "list_of_orders": [{"order": "the ground state's order (spins opposed in half of the Mn–Mn pairs at 3.49 Å, none at 6.82 Å, all of the Mn–Yb pairs at 5.14 Å and none at 5.73 Å)", "energy_meV_per_magnetic_atom": -56}, {"order": "spins opposed in half of the Mn–Mn pairs at 3.49 Å, none at 6.82 Å, all of the Mn–Yb pairs at 5.14 Å and all at 5.73 Å", "energy_meV_per_magnetic_atom": -55}, {"order": "spins opposed in half of the Mn–Mn pairs at 3.49 Å, all at 6.82 Å, none of the Mn–Yb pairs at 5.14 Å and none at 5.73 Å", "energy_meV_per_magnetic_atom": -52}, {"order": "spins opposed in all of the Mn–Mn pairs at 3.49 Å, none at 6.82 Å, all of the Mn–Yb pairs at 5.14 Å and none at 5.73 Å", "energy_meV_per_magnetic_atom": -39}, {"order": "parallel spins", "energy_meV_per_magnetic_atom": 0}]}, "structure": {"cell": {"a": 6.803, "b": 3.886, "c": 9.717, "beta": 102.85}, "sites": [["Na", "2e", 0.1453, 0.25, 0.1776], ["Yb", "2e", 0.737, 0.25, 0.4457], ["Mn", "2e", 0.3795, 0.25, 0.8621], ["S", "2e", 0.061, 0.25, 0.6698], ["S", "2e", 0.5401, 0.25, 0.6616], ["S", "2e", 0.7168, 0.25, 0.0227]], "relaxed_in": "r²SCAN", "starting_structure": "a calculated one from the Open Quantum Materials Database"}, "ground_state": {"method": "r²SCAN", "program": "dft", "energy_above_hull_meV_per_atom": 95}, "notes_on_the_results": {"notes": ["By their coarse meshes of k-points, the list's energies can be several meV off.", "Mn spins are opposed in half of the Mn–Mn pairs at 3.42 Å and in all at 3.89 Å. Yb spins are opposed in all of the Yb–Yb pairs at 3.89 Å and in half at 4.00 Å.", "This is the lowest state found from 26 collinear starts. The list's distances and energies, per Yb or Mn atom, are from rougher runs with fewer k-points, on the structure relaxed from parallel spins. With the two compared states relaxed and with the full k-points, this state lies 36 meV per Yb or Mn atom below parallel spins. The list leaves out further states, from −51 up.", "In its magnetic order, a distortion strains the crystal by up to 0.5% and shifts atoms by up to 0.03 Å, which is averaged out in the structure that is given.", "With an open 4f shell on Yb, the crystal may really have a gap: in our tests r²SCAN left none in NaYbS₂, to which HSE06 gave 2.2 eV."]}}